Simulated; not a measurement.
{"material": "amorphous SiO₂/largely crystalline HfO₂ with an oxide layer of 75% Rb and 25% Ge", "family": "dipole layers between amorphous silica and largely crystalline hafnia", "design": {"dopant": "Rb", "codopant": "Ge", "share": 25}, "added_cations_1e14_per_cm2": {"Ge": 1.81, "Rb": 5.44}, "method": "Learned potentials made this structure. NEP89 quenched the two films, and PET-MAD relaxed them, and then, with every mass set to 25 u, melted the middle of the stack at 5000 K, held it at 3200 K for 4.5 ps, cooled it to 1400 K in 9 ps and then to 100 K, and relaxed it. r²SCAN at 500 eV (PAW, Γ point, dipole correction) then relaxed it for up to 12 steps, towards 0.12 eV/Å. Atoms tagged 0 stayed where the potentials put them, and those tagged 2 moved as one body. The undoped stacks' and crystalline oxides' values were calculated beforehand in the DFT code, with the same PAW files. A threshold shift is the vacuum step of a blank, which is the same stack with a layer of HfO₂, less this stack's.", "check_against_measurements": "This method missed its check: for six elements, differences between mean shifts were 0.32 V off, where 0.25 was allowed and predicting no change gives 0.44. That supports a large change's direction, and not its size. The other quantities are unchecked. No measured shift was compared for Ge. No measured shift was compared for Rb.", "limits": "There is no silicon channel, gate metal or fixed charge, and the layer was put at the interface by hand. The potentials have no explicit long-range electrostatics. PET-MAD's energies favour large dipoles more than r²SCAN's do, so it probably exaggerates differences between layers. The slab's free faces can set its gap. The melt's height is fixed by an assumed volume for each oxide, which the added thickness mostly repeats.", "note": "This is one small glass. Its step scatters from glass to glass by 0.6 to 1.2 V, depending on the layer, so only the mean of many is a prediction. A state's shares are as the DFT code divides it among the atoms, and another division would give other shares.", "zero_of_the_shifts": "The blank only adds HfO₂ to HfO₂, which should shift nothing, yet its vacuum step lies 0.26 ± 0.05 V from that of the stack with no layer, for an unknown cause. So the zero of these shifts is unsure by about that much, and those from the blank were mostly more negative than the measured ones.", "threshold_shift_of_all_cells_V": {"mean": -1.638, "standard_error": 0.102, "cells": 123, "mean_from_the_stack_with_no_layer": -1.373}, "r2SCAN": {"vacuum_step_hafnia_less_silica_eV": -0.973, "slab_gap_eV": 3.974, "highest_filled_state_shares": {"O": 0.94, "Si": 0.05, "Hf": 0.0, "Ge": 0.0, "Rb": 0.01}, "lowest_empty_state_shares": {"O": 0.55, "Si": 0.03, "Hf": 0.22, "Ge": 0.1, "Rb": 0.11}, "threshold_shift_V": -0.955, "largest_force_left_eV_per_angstrom": 0.08, "dopants": {"Ge": {"effective_coordination_number": 3.84, "oxygen_bond_angstrom": 1.756, "share_of_its_oxygens_on_Si": 0.14, "share_of_its_oxygens_on_Hf": 0.71}, "Rb": {"effective_coordination_number": 5.1, "oxygen_bond_angstrom": 2.945, "share_of_its_oxygens_on_Si": 0.48, "share_of_its_oxygens_on_Hf": 0.48}}, "Si_O_Si_bridges": 46, "oxygens_on_one_Si": 4, "O_O_bonds": 0}, "structure_from_the_learned_potentials": {"cell_angstrom": [10.5, 10.5, 29.0], "elements": "O O O O Si O O Si Si Si O O Si O O O O Si Si O O O O O Si Si O Si O O O O O Si Si Si O Si Si Si Si O O O O O O Si O O O O O O O O O O Si Si Si O O Si O O Si O O O Si O O O O O Hf O O Hf O O O O Hf O O O O O O O Hf O Hf O Hf O O Hf O O Hf Hf Hf Hf O Hf Hf O O Hf O O Hf O O O O O O Hf Hf O Hf O O O O O Hf Hf Hf O O Hf O Hf O O Hf O O O Ge O Rb Rb Rb O Ge O O O Rb O Rb O Rb", "tags": "101101000001100010010001011001010111111110001101100101011110111010010001211112222122122111112211122211121112211212122121211121121212222212211222111111111111111", "positions_angstrom": [[1.715, 6.255, 10.683], [8.428, 9.501, 7.257], [1.3, 2.562, 9.392], [1.898, 5.329, 13.314], [6.46, 1.243, 5.781], [8.059, 7.337, 11.808], [7.334, 5.438, 5.498], [0.918, 10.482, 6.295], [5.293, 10.36, 8.025], [8.407, 6.592, 5.956], [3.147, 2.494, 5.864], [8.954, 4.86, 12.309], [7.02, 8.285, 10.987], [2.041, 4.934, 5.834], [6.105, 4.55, 7.747], [6.341, 0.931, 7.373], [5.118, 0.1, 9.598], [0.314, 2.493, 8.108], [7.405, 8.448, 7.953], [1.856, 9.771, 10.023], [0.814, 1.424, 7.017], [8.409, 8.034, 5.126], [5.873, 8.886, 7.564], [4.759, 5.348, 9.77], [0.693, 5.272, 6.702], [5.128, 10.239, 12.458], [5.416, 1.265, 11.879], [3.574, 0.929, 5.909], [9.287, 2.164, 8.501], [5.306, 2.774, 9.613], [3.861, 0.274, 7.385], [3.669, 9.735, 11.992], [2.281, 0.068, 5.397], [0.537, 9.417, 9.148], [2.509, 5.408, 11.872], [9.757, 4.06, 11.164], [7.599, 6.182, 14.179], [0.616, 6.355, 9.493], [8.917, 1.362, 9.823], [7.739, 5.921, 12.643], [2.131, 10.27, 11.586], [7.872, 6.982, 7.448], [10.147, 10.115, 5.346], [5.003, 0.852, 5.111], [6.521, 9.477, 11.978], [0.028, 7.892, 9.512], [0.218, 3.897, 7.366], [5.814, 1.401, 10.301], [2.94, 3.961, 11.136], [9.927, 5.966, 5.931], [1.153, 6.205, 7.929], [5.66, 7.513, 10.645], [7.592, 0.254, 5.12], [2.383, 1.424, 11.517], [3.555, 4.084, 7.874], [7.375, 1.022, 10.062], [3.936, 6.2, 12.065], [6.398, 5.306, 11.908], [1.844, 2.795, 10.906], [6.264, 4.364, 6.116], [5.206, 6.056, 11.108], [9.886, 0.028, 9.725], [10.052, 5.123, 9.928], [4.898, 4.13, 8.788], [9.029, 2.6, 10.924], [6.743, 2.852, 5.666], [3.355, 4.049, 6.249], [0.619, 3.428, 11.792], [0.94, 9.397, 7.499], [4.732, 4.597, 5.56], [8.635, 9.6, 5.648], [7.63, 8.667, 9.548], [4.628, 9.588, 22.074], [5.482, 9.619, 18.38], [10.442, 0.744, 16.481], [5.975, 4.308, 19.7], [1.975, 5.981, 19.754], [7.397, 0.841, 23.834], [2.099, 9.586, 21.868], [0.857, 2.588, 23.456], [7.397, 7.844, 23.845], [4.639, 8.34, 16.263], [7.397, 4.336, 23.84], [4.954, 4.342, 23.882], [1.9, 9.511, 19.787], [4.953, 7.836, 23.885], [4.632, 2.59, 22.069], [0.606, 1.351, 19.519], [4.591, 0.884, 16.394], [0.877, 4.413, 19.346], [5.941, 0.942, 20.024], [2.524, 9.948, 15.163], [6.102, 2.588, 23.462], [9.875, 9.587, 22.077], [4.469, 0.861, 18.629], [8.469, 6.344, 18.106], [7.266, 2.665, 19.736], [4.955, 0.84, 23.885], [7.348, 6.096, 21.885], [6.1, 9.588, 23.466], [8.402, 4.357, 20.293], [3.274, 7.945, 20.084], [1.133, 9.712, 16.61], [0.852, 6.088, 23.458], [1.887, 2.778, 19.787], [4.518, 4.375, 18.304], [3.16, 0.706, 20.215], [3.514, 7.838, 22.354], [6.096, 6.089, 23.466], [3.23, 2.607, 18.319], [8.305, 9.592, 18.182], [8.761, 7.84, 22.367], [8.491, 2.497, 18.174], [7.347, 9.59, 21.881], [7.229, 6.015, 19.655], [4.631, 6.09, 22.066], [10.209, 4.342, 23.887], [8.47, 0.785, 20.221], [2.15, 7.841, 23.832], [5.72, 6.095, 17.953], [9.877, 6.092, 22.073], [9.539, 0.864, 18.379], [7.012, 9.6, 19.799], [2.839, 9.745, 17.994], [3.517, 4.339, 22.35], [3.196, 6.054, 18.143], [7.027, 2.171, 15.219], [2.104, 2.591, 21.868], [6.012, 7.73, 19.866], [2.15, 4.335, 23.825], [4.604, 7.742, 18.352], [3.519, 0.838, 22.351], [8.765, 4.34, 22.365], [10.21, 0.84, 23.885], [9.88, 2.592, 22.073], [0.855, 9.586, 23.458], [8.51, 7.91, 20.24], [8.767, 0.839, 22.362], [2.15, 0.836, 23.822], [3.356, 4.398, 20.228], [9.601, 7.921, 18.452], [2.101, 6.095, 21.872], [10.208, 7.836, 23.889], [7.352, 2.594, 21.879], [4.212, 9.851, 15.515], [10.464, 8.134, 16.499], [4.599, 6.024, 14.729], [8.899, 1.044, 13.499], [2.294, 2.655, 14.438], [5.824, 2.431, 18.023], [5.7, 2.381, 16.206], [0.969, 9.94, 12.582], [0.336, 9.659, 18.548], [0.742, 7.545, 19.613], [8.695, 4.408, 16.123], [5.228, 10.108, 14.08], [7.452, 8.464, 15.648], [4.661, 3.805, 16.235], [0.228, 7.486, 13.452]]}, "structure_after_r2SCAN": {"cell_angstrom": [10.5, 10.5, 29.0], "elements": "O O O O Si O O Si Si Si O O Si O O O O Si Si O O O O O Si Si O Si O O O O O Si Si Si O Si Si Si Si O O O O O O Si O O O O O O O O O O Si Si Si O O Si O O Si O O O Si O O O O O Hf O O Hf O O O O Hf O O O O O O O Hf O Hf O Hf O O Hf O O Hf Hf Hf Hf O Hf Hf O O Hf O O Hf O O O O O O Hf Hf O Hf O O O O O Hf Hf Hf O O Hf O Hf O O Hf O O O Ge O Rb Rb Rb O Ge O O O Rb O Rb O Rb", "tags": "101101000001100010010001011001010111111110001101100101011110111010010001211112222122122111112211122211121112211212122121211121121212222212211222111111111111111", "positions_angstrom": [[1.761, 6.31, 10.641], [8.428, 9.501, 7.257], [1.288, 2.58, 9.401], [1.827, 5.424, 13.267], [6.46, 1.243, 5.781], [8.092, 7.336, 11.75], [7.334, 5.438, 5.498], [0.918, 10.482, 6.295], [5.293, 10.36, 8.025], [8.407, 6.592, 5.956], [3.147, 2.494, 5.864], [8.962, 4.868, 12.318], [7.036, 8.294, 10.972], [2.041, 4.934, 5.834], [6.105, 4.55, 7.747], [6.341, 0.931, 7.373], [5.13, 0.108, 9.594], [0.314, 2.493, 8.108], [7.405, 8.448, 7.953], [1.907, 9.768, 10.03], [0.814, 1.424, 7.017], [8.409, 8.034, 5.126], [5.873, 8.886, 7.564], [4.788, 5.331, 9.792], [0.693, 5.272, 6.702], [5.221, 10.333, 12.43], [5.477, 1.341, 11.829], [3.574, 0.929, 5.909], [9.287, 2.164, 8.501], [5.308, 2.765, 9.565], [3.861, 0.274, 7.385], [3.754, 9.792, 12.02], [2.281, 0.068, 5.397], [0.575, 9.43, 9.162], [2.498, 5.459, 11.85], [9.771, 4.067, 11.18], [7.684, 6.321, 14.16], [0.629, 6.378, 9.489], [8.941, 1.366, 9.827], [7.771, 5.96, 12.642], [2.21, 10.297, 11.587], [7.872, 6.982, 7.448], [10.147, 10.115, 5.346], [5.003, 0.852, 5.111], [6.562, 9.504, 11.944], [0.042, 7.91, 9.511], [0.218, 3.897, 7.366], [5.848, 1.416, 10.255], [2.909, 3.997, 11.14], [9.927, 5.966, 5.931], [1.153, 6.205, 7.929], [5.67, 7.519, 10.657], [7.592, 0.254, 5.12], [2.438, 1.444, 11.481], [3.555, 4.084, 7.874], [7.398, 1.022, 10.018], [3.942, 6.201, 12.066], [6.41, 5.339, 11.955], [1.843, 2.806, 10.916], [6.264, 4.364, 6.116], [5.223, 6.061, 11.125], [9.93, 0.044, 9.736], [10.092, 5.136, 9.955], [4.898, 4.13, 8.788], [9.032, 2.62, 10.91], [6.743, 2.852, 5.666], [3.355, 4.049, 6.249], [0.613, 3.401, 11.826], [0.94, 9.397, 7.499], [4.732, 4.597, 5.56], [8.635, 9.6, 5.648], [7.641, 8.676, 9.534], [4.874, 10.112, 21.923], [5.716, 10.126, 18.265], [10.686, 1.245, 16.316], [6.222, 4.812, 19.566], [2.217, 6.482, 19.604], [7.642, 1.366, 23.683], [2.345, 10.11, 21.717], [1.102, 3.112, 23.305], [7.642, 8.368, 23.694], [4.81, 8.793, 16.221], [7.642, 4.861, 23.689], [5.199, 4.866, 23.731], [2.143, 10.022, 19.635], [5.199, 8.36, 23.734], [4.878, 3.114, 21.918], [0.841, 1.899, 19.323], [4.851, 1.38, 16.264], [1.137, 4.925, 19.168], [6.191, 1.463, 19.893], [2.764, 10.46, 15.057], [6.347, 3.113, 23.312], [10.121, 10.112, 21.926], [4.725, 1.382, 18.498], [8.71, 6.86, 17.941], [7.52, 3.182, 19.586], [5.2, 1.365, 23.734], [7.594, 6.621, 21.734], [6.346, 10.112, 23.315], [8.653, 4.877, 20.133], [3.515, 8.459, 19.952], [1.354, 10.201, 16.476], [1.097, 6.613, 23.308], [2.139, 3.287, 19.634], [4.773, 4.884, 18.164], [3.396, 1.232, 20.066], [3.759, 8.362, 22.203], [6.342, 6.613, 23.315], [3.478, 3.118, 18.166], [8.535, 10.098, 18.013], [9.006, 8.364, 22.216], [8.725, 3.002, 18.008], [7.592, 10.114, 21.73], [7.479, 6.522, 19.504], [4.876, 6.614, 21.915], [10.455, 4.866, 23.736], [8.727, 1.296, 20.061], [2.396, 8.366, 23.681], [5.974, 6.605, 17.837], [10.122, 6.616, 21.922], [9.767, 1.373, 18.22], [7.263, 10.118, 19.65], [3.066, 10.267, 17.852], [3.762, 4.864, 22.2], [3.444, 6.56, 17.995], [7.289, 2.68, 15.099], [2.349, 3.115, 21.717], [6.274, 8.245, 19.75], [2.396, 4.859, 23.674], [4.845, 8.239, 18.267], [3.764, 1.363, 22.2], [9.01, 4.865, 22.215], [10.456, 1.364, 23.734], [10.125, 3.116, 21.922], [1.101, 10.11, 23.307], [8.773, 8.436, 20.087], [9.013, 1.364, 22.212], [2.396, 1.36, 23.671], [3.603, 4.915, 20.076], [9.839, 8.433, 18.309], [2.346, 6.619, 21.721], [10.453, 8.361, 23.738], [7.598, 3.118, 21.728], [4.431, 10.315, 15.478], [10.698, 8.619, 16.357], [4.592, 6.529, 14.673], [9.165, 1.339, 13.622], [2.531, 2.983, 14.546], [6.071, 2.949, 17.89], [5.959, 2.897, 16.075], [1.053, 9.962, 12.586], [0.564, 10.175, 18.413], [1.002, 8.052, 19.434], [9.128, 4.817, 16.003], [5.439, 10.348, 14.035], [7.596, 8.593, 15.602], [4.903, 4.307, 16.102], [0.204, 7.607, 13.438]]}, "run_times": ["melt and quench of 2 cells with the learned potential PET-MAD, 64 runs (159 atoms): 2,054 to 6,371 s each on 4 vCPUs (AMD EPYC, Intel Xeon).", "r²SCAN relaxation, 125 runs (159 atoms): 105 to 773 s each on 16 vCPUs (AMD EPYC, Intel Xeon).", "HSE06 single point, 4 runs (159 atoms): 440 to 1,208 s each on 16 vCPUs (AMD EPYC, Intel Xeon)."]}